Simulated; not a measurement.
{"formula": "CsSb2F7", "space_group": "C2/c", "property": "lattice thermal conductivity", "of": {"temperature_K": 300}, "method": {"name": "harmonic phonons by finite displacements in r²SCAN", "program": "Our DFT code for the forces and phonopy 4.13 for the interpolation, with our own scripts for the force constants and sums", "known_error": "In our tests of r²SCAN, 11 of 136 crystals with a measured structure had an imaginary mode, and in 7 crystals whose lowest mode was at 20i to 73i cm⁻¹, VASP's lay within 9 cm⁻¹ of it."}, "notes": ["Wavevectors q are in the reciprocal axes of the conventional cell.", "The values leave out spin–orbit coupling.", "The remaining notes are on the crystal's structure and ground state.", "The gap of a halide in r²SCAN is typically 25 to 35% too narrow, by our tests."], "caution": "Some of these results are doubtful; see the notes after them.", "values": {"conductivity_W_per_m_K": null}, "structure": {"cell": {"a": 19.683, "b": 5.411, "c": 7.11, "beta": 83.63}, "sites": [["Cs", "4e", 0, 0.7829, 0.25], ["Sb", "8f", 0.1656, 0.256, 0.2357], ["F", "4c", 0.25, 0.25, 0], ["F", "8f", 0.07, 0.3117, 0.3514], ["F", "8f", 0.1182, 0.1253, 1.0313], ["F", "8f", 0.1606, 0.4064, 0.6473]], "relaxed_in": "r²SCAN", "starting_structure": "a calculated one from the Materials Project"}, "ground_state": {"method": "r²SCAN", "program": "our DFT code", "energy_above_hull_meV_per_atom": 20, "magnetic_order": "none"}, "notes_on_the_results": {"notes": ["No conductivity was calculated, since the Boltzmann equation needs every phonon to be real.", "There are imaginary modes at 3 of the 6 wavevectors that were calculated. The lowest calculated mode is 19i cm⁻¹ at the zone-boundary point q = (1, 0, 0). It has 86% of its kinetic energy on F and 13% on Sb. F moves furthest. So the crystal would probably distort at 0 K, unless zero-point motion prevents it. Heat can make such a structure stable, which harmonic phonons can't show.", "The remaining notes are on the crystal's structure and ground state.", "The crystal's relaxation moved far from the starting structure.", "The crystal lies 20 meV per atom above another structure of this formula, a measured one (COD 4343796) in space group C2/c too but with its atoms arranged differently."]}, "run_times": {"this_property": ["Our DFT code, r²SCAN single point (20 atoms, 48 k-points): 17 s on 4 vCPUs (AMD EPYC).", "Our DFT code, r²SCAN single point, 145 runs: from 9 s (20 atoms, 48 k-points) to 33 s (40 atoms, 24 k-points) on 16 vCPUs (AMD EPYC), summing to 46 min.", "Our DFT code, r²SCAN DFPT permittivity and Born charges with their ground state (20 atoms, 30 k-points, further k-points of its own for the field's response): 16 s on 16 vCPUs (AMD EPYC).", "phonopy, phonon spectrum and thermal properties from given force constants (20 atoms): 7 s on 4 vCPUs (AMD EPYC).", "phonopy, phonon density of states from given force constants (20 atoms): 3 s on 4 vCPUs (AMD EPYC).", "Together these used 12 vCPU-hours."]}}